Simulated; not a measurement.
{"formula": "C11H12N2O9", "space_group": "P-1", "property": "effective masses", "method": {"name": "r²SCAN+rVV10 without spin–orbit coupling or phonons, as the bare bands' conductivity masses, averaged over each edge's carriers at 300 K", "program": "The DFT code and BoltzTraP2 26.3.1"}, "notes": ["A carrier's mass is the harmonic mean over directions.", "The distance to the next band is the least at one k-point, among the states within 0.1 eV of the edge.", "A density-of-states mass gives the effective density of states at 300 K, and can lie under the conductivity mass where a band isn't parabolic.", "Values are capped at 50 mₑ. A heavier mass is only rough, and the interpolation's noise can make it far too light.", "Coordinates of k are in the reciprocal axes of the conventional cell.", "The remaining notes are on the crystal's structure and ground state.", "In a crystal of molecules, the gap in r²SCAN+rVV10 was typically 35 to 45% narrower than by G₀W₀ in our tests."], "structure": {"cell": {"a": 6.302, "b": 9.598, "c": 10.391, "alpha": 79.38, "beta": 79.33, "gamma": 83.82}, "sites": [["C", "2i", 0.0538, 0.1722, 0.0729], ["C", "2i", 0.2235, 0.7447, 0.3601], ["C", "2i", 0.2395, 0.1638, 0.9589], ["C", "2i", 0.2341, 0.8757, 0.3956], ["C", "2i", 0.2335, 0.617, 0.4531], ["C", "2i", 0.2571, 0.2928, 0.177], ["C", "2i", 0.2478, 0.6289, 0.5858], ["C", "2i", 0.2497, 0.8814, 0.5256], ["C", "2i", 0.256, 0.7598, 0.621], ["C", "2i", 0.2632, 0.4976, 0.6836], ["C", "2i", 0.4467, 0.285, 0.0655], ["H", "2i", 0.0408, 0.92, 0.9097], ["H", "2i", 0.0518, 0.7309, 0.9498], ["H", "2i", 0.1546, 0.3912, 0.1559], ["H", "2i", 0.1846, 0.1711, 0.8644], ["H", "2i", 0.2274, 0.9717, 0.322], ["H", "2i", 0.2479, 0.4198, 0.5048], ["H", "2i", 0.27, 0.7677, 0.7212], ["H", "2i", 0.3121, 0.2902, 0.2709], ["H", "2i", 0.3008, 0.4195, 0.8618], ["H", "2i", 0.3423, 0.0652, 0.9776], ["H", "2i", 0.4467, 0.8114, 0.913], ["H", "2i", 0.541, 0.3774, 0.0472], ["O", "2i", 0.1328, 0.1733, 0.1929], ["O", "2i", 0.2042, 0.86, 0.1482], ["O", "2i", 0.1873, 0.632, 0.188], ["O", "2i", 0.2341, 0.4911, 0.4203], ["O", "2i", 0.2629, 0.1245, 0.4776], ["O", "2i", 0.2702, 0.3788, 0.652], ["O", "2i", 0.2723, 0.516, 0.8039], ["O", "2i", 0.2713, 0.0202, 0.6805], ["O", "2i", 0.3713, 0.2811, 0.944], ["N", "2i", 0.2042, 0.7449, 0.2228], ["N", "2i", 0.2618, 0.018, 0.564]], "relaxed_in": "r²SCAN+rVV10", "starting_structure": "a measured one from the Crystallography Open Database"}, "values": {"electron_mass_mₑ": 15, "electron_masses_by_direction_mₑ": {"at 8° from [110]": 6.5, "at 26° from the normal to the bc plane": 23, "normal to the ab plane": "over 50"}, "electron_density_of_states_mass_mₑ": 9.1, "effective_density_of_conduction_states_at_300_K_per_cm3": 6.9e+20, "conduction_bottom_at": "zone-boundary point k = (0.5, 0, 0)", "distance_to_the_next_conduction_band_eV": 0.13, "hole_mass_mₑ": 15, "hole_masses_by_direction_mₑ": {"along a": 5.6, "at 13° from [011]": "over 50", "at 5° from [01−1]": "over 50"}, "hole_density_of_states_mass_mₑ": 11, "effective_density_of_valence_states_at_300_K_per_cm3": 9.1e+20, "valence_top_at": "zone-boundary point k = (0.5, 0.5, 0.5)", "distance_to_the_next_valence_band_eV": 0.04}, "ground_state": {"method": "r²SCAN+rVV10", "program": "dft", "energy_above_hull_meV_per_atom": 414, "magnetic_order": "none"}, "notes_on_the_results": {"notes": ["The conduction band comes within 0.02 eV of its bottom at the zone-boundary point k = (0.5, 0, 0.5) too.", "Electrons, whose edge lies at the zone-boundary point k = (0.5, 0, 0): 6.48 mₑ at 8° from [110], 22.6 at 26° from the normal to the bc plane and 2200 normal to the ab plane, with a harmonic mean of 15.1. Their band comes within 0.02 eV of that edge at the zone-boundary point k = (0.5, 0, 0.5), where the gap counts as direct. Their density-of-states mass, with all bands and valleys, is 9.12 mₑ. At the edge's own wavevector, the next band lies 0.21 eV higher. Among the states within 0.1 eV of the edge, that vertical distance falls to about 0.13 eV.", "The valence band comes within 0.02 eV of its top at the zone-boundary point k = (0.5, 0, 0.5) too.", "Holes, whose edge lies at the zone-boundary point k = (0.5, 0.5, 0.5): 5.56 mₑ along a, 120 at 13° from [011] and 180 at 5° from [01−1], with a harmonic mean of 15.5. Their band comes within 0.02 eV of that edge at the zone-boundary point k = (0.5, 0, 0.5), where the gap counts as direct. Their density-of-states mass, with all bands and valleys, is 11.0 mₑ. At the edge's own wavevector, the next band lies 0.04 eV lower. Among the states within 0.1 eV of the edge, that vertical distance is no smaller.", "The remaining notes are on the crystal's structure and ground state.", "Its volume ends 9% smaller than in the measured structure from which it began. The calculation leaves out thermal and zero-point expansion."], "on_the_method": {"known_error": "We have no test on crystals of molecules or on bands as narrow as its electrons' and holes', whose masses depend strongly on the functional, and whose real carriers often hop as small polarons."}}, "run_times": {"this_property": ["r²SCAN+rVV10 single point with band energies, 5 runs (68 atoms, 18 k-points): from 10 s (bands at 2 k-points) to 68 s (bands at 320 k-points) on 16 vCPUs (AMD EPYC), summing to 2.9 min.", "BoltzTraP2, band interpolation and Boltzmann transport (68 atoms, 6 bands, 148 irreducible k-points): 3 s on 4 vCPUs (AMD EPYC).", "Together these used 47 vCPU-minutes."]}}